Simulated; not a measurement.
{"formula": "BaAg8Se6", "space_group": "R-3", "property": "band gap", "method": {"name": "HSE06, without phonons or spin–orbit coupling", "program": "dft", "known_error": "In our tests HSE06 closed several narrow gaps, of up to 0.3 eV, and an optical one of 0.75 eV. A zero can also be false where the real crystal has a lower symmetry."}, "notes": ["The calculation keeps the crystal's symmetry, so it could miss a gap that needs orbitals or charges to order, or atoms to pair."], "structure": {"cell": {"a": 7.324, "c": 23.725}, "sites": [["Ag", "6c", 0, 0, 0.4218], ["Ag", "18f", 0.036, 0.2575, 0.1402], ["Ba", "3a", 0, 0, 0], ["Se", "18f", -0.0024, 0.705, 0.7483]], "relaxed_in": "r²SCAN+rVV10", "starting_structure": "a calculated one from the Alexandria database"}, "values": {"band_gap_eV": 0.0}, "ground_state": {"method": "r²SCAN+rVV10", "program": "dft", "energy_above_hull_meV_per_atom": 109, "band_gap_eV": 0.0, "magnetic_order": "none"}, "notes_on_the_results": {"notes": ["The remaining notes are on the crystal's structure and ground state.", "The ground state's Fermi level lies about 0.5 eV below a gap of about 0.8 eV, with 2 holes between them for every 15 atoms."]}, "run_times": {"this_property": ["HSE06 single point with band energies (15 atoms, 50 k-points, bands at 3 k-points): 87 s on 16 vCPUs (Intel Xeon).", "HSE06 single point (15 atoms, 50 k-points): 66 s on 16 vCPUs (Intel Xeon).", "Together these used 41 vCPU-minutes."]}}